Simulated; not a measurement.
{"formula": "Tl3BiPu2Se6", "space_group": "C2/m", "property": "magnetic ordering temperature, exchange couplings and magnons", "method": {"name": "r²SCAN+rVV10 fit to collinear orders' energies, with a classical Monte Carlo", "program": "The DFT code and UppASD 6.0.2", "known_error": "Our tests had too few crystals with such spins to give its error."}, "notes": ["The couplings are from the energies of collinear orders, with the relaxed crystal held. 16 runs were made, in cells of up to 24 atoms. The k-meshes have 30 to 64 points.", "The Curie–Weiss temperature is much rougher than an ordering temperature, and can have the wrong sign where couplings compete.", "With the same couplings, quantum spins S would have mean-field and Curie–Weiss temperatures (S + 1)/S times as large as these classical ones.", "The remaining notes are on the crystal's structure and ground state.", "A partly filled 5f shell has several states in r²SCAN, and a calculation can end in one that is up to 0.1 eV per atom above the lowest, with another gap and another ranking of the magnetic orders.", "r²SCAN puts the filled 5f levels of plutonium too high and the empty ones too low, so the real gap may be much wider than r²SCAN's.", "The ground state's band edges weren't searched for again with spin–orbit coupling, so its gap with that may be too wide. The ground state's two gaps alone don't show whether spin–orbit coupling has inverted the bands.", "With spin–orbit coupling a gap in r²SCAN+rVV10 is usually too narrow, unless the bands are inverted, so it needn't be nearer the real one than the gap without.", "r²SCAN+rVV10 can choose the wrong magnetic order, or give one to a crystal that really has none."], "caution": "Some of these results are doubtful; see the notes after them.", "values": {"neel_temperature_K": null}, "structure": {"cell": {"a": 7.334, "b": 12.886, "c": 7.974, "beta": 108.27}, "sites": [["Tl", "2a", 0, 0, 0], ["Tl", "4g", 0, 0.3321, 0], ["Bi", "2d", 0, 0.5, 0.5], ["Pu", "4h", 0, 0.1663, 0.5], ["Se", "4i", 0.2341, 0, 0.7129], ["Se", "8j", 0.2382, 0.3328, 0.7108]], "relaxed_in": "r²SCAN+rVV10", "starting_structure": "a calculated one from the Alexandria database"}, "ground_state": {"method": "r²SCAN+rVV10", "program": "dft", "energy_above_hull_meV_per_atom": 2, "magnetic_order": "antiferromagnetic"}, "notes_on_the_results": {"notes": ["The fit is too poor for any of the figures below to be given as a value. Such a misfit comes from couplings of more than two spins, from orbitals that are filled differently in different orders, or from longer couplings than could be fitted.", "They are fitted to E = −Σ J e·e over pairs of unit vectors, so a positive J favours parallel spins. There are 7 couplings, out to 8.5 Å, which take in those of longer bonds. Of the couplings, 5 are too small to tell from none, and taken as none. The fit misses the energies by 2.4 meV per spin, where those energies span 9.0 meV per spin. The spins are Pu 5.0 μB, by the orders' net moments. Spin–orbit coupling is left out, and the functional describes the f moments of Pu badly, so what follows may be far from the truth.", "The chief couplings in meV, each with the first atom's number of such neighbours and how their spins lie: Pu–Pu +2.08 (2 at 4.25 Å, parallel), −3.91 (1 at 4.29 Å, opposed).", "All of one atom's couplings add up to: Pu +8.06 meV. In such a sum each counts as positive where it favours this order. In the model, parallel spins lie 3.9 meV per spin above this order, with the structure held.", "In the model this order is stable against every small turn, so no spiral, canting or other order lies lower.", "In a classical Monte Carlo (UppASD) it orders at 10 K, against 31 K in mean field. In one direction its order has next to no stiffness, since its layers or chains are hardly coupled or since couplings cancel, and a lone layer or chain of such spins never quite orders. So the Monte Carlo's figure is only an estimate: the temperature at which the order spreads across the finite sample that was simulated, or across one of its layers. Whether and where the real crystal orders would depend on its anisotropy and on quantum fluctuations, which are left out. The Curie–Weiss temperature is +0.93 K for these classical spins.", "Magnons, by UppASD's linear spin-wave theory without anisotropy: their band is 4.6 meV wide, and long waves travel at 1.1 km/s in the fastest direction. The long waves' speed in the slowest direction couldn't be settled.", "The remaining notes are on the crystal's structure and ground state.", "The ground state's moments on plutonium are the spins alone, without the orbital moments that spin–orbit coupling brings. The real moments on plutonium, and their order, may be quite different, or they may vanish."]}, "run_times": {"this_property": ["r²SCAN+rVV10 single point, 16 runs (spin-polarised): from 75 s (12 atoms, 4×4×4 k-mesh) to 29 min (24 atoms, 32 k-points) on 16 vCPUs, summing to 2.3 h.", "UppASD, classical Heisenberg Monte Carlo temperature scan with the model's ground state and spin waves (4 spins and 6 couplings per cell, supercells of some thousands of spins): 56 s on 16 vCPUs (AMD EPYC).", "Together these used 37 vCPU-hours."]}}